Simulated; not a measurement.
{"fragment": "Ni(acac)2", "formula": "NiC10H14O4", "covered_by": "CH3*, 12 in the cell, or 7.3 a nm²", "abbreviations": {"acac": "acetylacetonate, C5H7O2"}, "face": "NiAl(110)", "about": "Part of a network of reactions for the thermal atomic layer deposition of NiAl on itself. The slab was cut from the crystal at rev-vdW-DF2's lattice (a = 2.881 Å), and is 6.2 Å thick, with its lowest 50% of atoms held and Al and Ni outermost. In rev-vdW-DF2 it had the lowest surface energy of 8 endings of 5 low-index faces that aren't polar, each in its smallest cell, at chemical potentials midway between those of the film's equilibria with its two neighbouring solids. In rev-vdW-DF2's tests of this slab with Cl, CO and an adatom, a finer k-mesh than the energies' moved an energy of adsorption by up to 0.02 eV (1.2%), a wider cell (where the site was the same) by 0.01 eV (1.1%), and more held layers by 0.04 eV (2.9%), where the percentages are of those energies' mean size.", "method": "Plane-wave PAW DFT in our DFT code. rev-vdW-DF2 made the structures and vibrations, from starts that learned potentials proposed, and r²SCAN+rVV10, optB88-vdW and RPBE are single points on those structures. optB88-vdW is close kin to rev-vdW-DF2, so their agreement shows little. RPBE has no dispersion, so it binds large fragments too weakly, to the slab and to each other. A star marks what is adsorbed. Energies are electronic, with no zero-point energy unless they say so. PET-MAD ran with D3 dispersion. The slab is Al56Ni56, with its lowest 56 atoms held, in a cell of 1.64 nm² by 25 Å, with a dipole correction. Its k-mesh is 2×2 shifted for structures and 3×3 for energies, which are extrapolated from a Gaussian smearing of 0.2 eV. Each energy had a search for lower electronic states. rev-vdW-DF2's also tested for a magnet, and the other methods have spin only where it found one. In a bond or a structure the slab's atoms are marked (s) and the layer's (l), and z is from the slab's highest atom under the layer alone. Atoms count as bonded within 1.22 times the sum of their covalent radii plus 0.1 Å, and hollows of different stacking aren't told apart. Wavenumbers are with the slab held still, so by the reduced mass the stretch of a bond to one of its atoms is too low, by up to about half where that atom is much the lighter. The layer is held still too, so the stretch of a heavy atom's bond to one of its light atoms can be several times too low. The layer's copies are spectators, and whatever the equation names is added to them. Every structure has that same count, which stay whole on the slab but are arranged anew, and its energy is taken against the layer alone, as its own search arranged it, which needn't be the lowest way. What is added can squeeze the spectators into the rest of a small cell, which can cost more than on a wide face at this coverage. Only a metal atom that is added, bare or in a complex, may bond to spectators, and not if one of its ligands is their like. Any other bond to one counts as another species, and so as another step. Whether such a layer would form, or last at a process's temperature, isn't tested here.", "the_layer_alone_in_rev-vdW-DF2": {"copies_by_their_bonds": {"C to 1 Al": 7, "C to 1 Al and 2 Ni": 5}}, "known_errors": ["Against 9 binding energies of H, O and small molecules on Ru, Rh and Ir, derived from measurements, the mean absolute error was 0.33 eV (29% of the mean size) in rev-vdW-DF2, 0.49 (43%) in r²SCAN+rVV10, 0.33 (29%) in optB88-vdW and 0.29 (25%) in RPBE. In rev-vdW-DF2, all of them were too strong. RPBE's error is mostly that of NH₃ and two alkanes, which it binds too weakly or not at all. In rev-vdW-DF2, 7 differences between them of over 0.2 eV (0.61 on average) were 25% off, and 100% had the right sign. So rev-vdW-DF2 missed our pass mark (0.2 eV and 25%, with differences under 50% off and 85% right in sign). Trends between faces are barely tested. No measured case had a halogen, a precursor or a large ligand, or was on Mo or a compound.", "In all 26 whole reactions that were checked against tabulated enthalpies (of metal halides, carbonyls and RuO₄), all four methods put the way from the gaseous precursor to the film too far uphill, by a mean 1.6 to 1.9 eV a molecule (47% to 57% of the mean size). Their spread doesn't show this error, and how it's shared among the steps is unknown.", "That check is of clean faces. Among spectators only two values were checked, water's binding among O on Ru and CO's barrier to burning among O on Rh (with 0.44 of a layer, against the measured 0.5), and the mean absolute error was 0.18 eV (20% of the mean size) in rev-vdW-DF2, 0.33 (37%) in r²SCAN+rVV10, 0.18 (21%) in optB88-vdW and 0.27 (30%) in RPBE. These are too few for a pass.", "A lower arrangement may exist. A fragment that is no step's reactant has seldom had such a start.", "Of 161 random states and tops on covered faces, a search twice as long from another seed found one lower by over 0.1 eV for 29 (18%), by 1.12 eV at most, and only a higher one for 25. It found one for 1 of the 2 that had none.", "In 14 random cases with no spin in the narrower cells, VASP's r²SCAN+rVV10 gave the saddles' heights over their two ends within 0.008 eV of this program's on average (1.0% of their mean size), and 0.04 eV at worst."], "search": "The learned potential PET-MAD relaxed 56 starts, and then 32 changes to the lowest. The starts brought the free molecule down onto the layer or into a hole in it, or took its poses from the clean face, so a lower form may lie behind a barrier. Another learned potential relaxed the lowest again. DFT relaxed 4 of the proposed structures.", "reaction": "Ni(acac)2(g) → Ni(acac)2*", "its_energy_eV": {"covered": {"rev-vdW-DF2": -0.89, "r²SCAN+rVV10": -1.12, "optB88-vdW": -1.13, "RPBE": 0.78, "range": "1.91 eV, 195% of their mean size (0.24 eV without RPBE)", "signs": "differ, but only by RPBE's"}, "clean": {"rev-vdW-DF2": -1.77, "r²SCAN+rVV10": -2.35, "optB88-vdW": -2.03, "RPBE": 0.06}}, "rise_from_the_clean_face_eV": {"rev-vdW-DF2": 0.88, "r²SCAN+rVV10": 1.23, "optB88-vdW": 0.9, "RPBE": 0.71, "range": "0.52 eV, 56% of their mean size (0.35 eV without RPBE)", "signs": "agree"}, "entrance": {"about": "A rough estimate of what it costs to get through the layer. PET-MAD pressed the molecule through the layer onto the slab and lifted it off in several ways, and DFT relaxed only the highest point of the lowest one or two, with the height of its centre held and springs that keep its bonds from stretching far, which can raise it. A point whose layer then moved by over 0.8 Å is passed over, so the easiest way in may be lower. It lay 3.2 Å from the slab. That is no saddle, it includes any rearranging of the layer, and the factor has no entropy. The layer moved by up to 0.6 Å in that relaxation, so a point further in may lie higher.", "above_the_free_molecule_eV": {"r²SCAN+rVV10": -0.02, "optB88-vdW": -0.08, "RPBE": 2.51, "signs": "differ"}, "°C": [200, 300, 400], "log10_Boltzmann_factor": {"rev-vdW-DF2": [-2.0, -1.6, -1.4], "r²SCAN+rVV10": [0.0, 0.0, 0.0], "optB88-vdW": [0.0, 0.0, 0.0], "RPBE": [-26.8, -22.1, -18.8], "range": [26.8, 22.1, 18.8], "range_without_RPBE": [2.0, 1.6, 1.4]}}, "in_rev-vdW-DF2": {"bonded": "it lies clear of the slab", "bonded_on_the_clean_face": "Ni to 2 Al and 2 Ni; O to 1 Al (×2)", "bonds_to_the_slab_Å": "none, and the nearest contact is 3.52 Å", "own_bonds_Å": {"C2–C6": 1.51, "Ni1–O7": 1.84, "C6–O7": 1.28, "C6–C8": 1.4, "C8–C10": 1.4, "C10–C11": 1.51, "Ni1–O15": 1.84, "C10–O15": 1.28, "C16–C20": 1.51, "Ni1–O21": 1.84, "C20–O21": 1.28, "C20–C22": 1.4, "C22–C24": 1.4, "C24–C25": 1.51, "Ni1–O29": 1.84, "C24–O29": 1.28}, "bader_charge_e": -0.02, "bader_charges_e": {"Ni1": 1.04, "C2": 0.01, "C6": 0.73, "O7": -1.07, "C8": -0.06, "C10": 0.74, "C11": 0.02, "O15": -1.07, "C16": 0.01, "C20": 0.74, "O21": -1.07, "C22": -0.06, "C24": 0.73, "C25": 0.02, "O29": -1.07}, "work_function_eV": {"the_layer_alone": 4.2, "with_it": 4.03}, "wavenumbers_cm-1": "16 23 34 51 63 65 80 82 103 105 113 120 127 144 167 172 179 212 218 259 264 275 317 346 374 409 448 458 470 537 542 600 650 657 682 688 691 766 768 927 934 940 941 1001 1003 1005 1006 1012 1013 1016 1021 1166 1171 1273 1275 1342 1342 1344 1347 1394 1396 1410 1412 1416 1421 1424 1426 1444 1446 1504 1506 1525 1542 2906 2946 2948 2952 2998 3005 3007 3008 3043 3044 3046 3047 3102 3105", "to_the_nearest_spectators_Å": ["H5–H(l) 2.28", "H17–H(l) 2.32", "H5–H(l) 2.46"], "structure_Å": "Ni1 0.00 0.00 4.72; C2 -3.58 2.02 4.19; H3 -4.63 1.74 4.35; H4 -3.30 2.86 4.84; H5 -3.47 2.37 3.15; C6 -2.65 0.86 4.43; O7 -1.40 1.17 4.50; C8 -3.15 -0.44 4.55; H9 -4.22 -0.60 4.46; C10 -2.33 -1.54 4.85; C11 -2.92 -2.91 5.05; H12 -2.34 -3.65 4.48; H13 -2.85 -3.19 6.11; H14 -3.97 -2.95 4.74; O15 -1.06 -1.48 5.01; C16 2.96 2.80 3.98; H17 3.11 2.87 2.88; H18 3.95 2.92 4.44; H19 2.30 3.62 4.29; C20 2.34 1.47 4.32; O21 1.07 1.48 4.44; C22 3.16 0.33 4.44; H23 4.23 0.45 4.32; C24 2.64 -0.93 4.75; C25 3.56 -2.11 4.95; H26 3.59 -2.37 6.02; H27 4.57 -1.90 4.60; H28 3.15 -2.98 4.42; O29 1.39 -1.19 4.92; H(l) -2.18 3.47 1.62; H(l) 1.65 1.58 1.63; H(l) -5.21 1.53 1.63"}, "notes": ["Ni(acac)2* is bound differently on the clean face (Ni to 2 Al and 2 Ni; O to 1 Al (×2)), so the two faces' values are of unlike states."], "run_times": ["a search for a fragment's layers with the learned potential PET-MAD (208 atoms): 7,229 s on 16 vCPUs (AMD EPYC).", "anneals by molecular dynamics, and relaxations with a learned potential, and not DFT (160 atoms): 161 s on one shared H100.", "relaxations with a learned potential, and not DFT, 2 runs (160 to 189 atoms): 2 to 3 s each on one shared H100.", "rev-vdW-DF2 relaxation of a slab in our DFT code, 8 runs (160 to 189 atoms): 158 to 3,529 s each on 16 vCPUs (AMD EPYC, Intel Xeon).", "rev-vdW-DF2 single point on a slab in our DFT code, with a search for lower electronic states, 6 runs (160 to 189 atoms): 136 to 734 s each on 16 vCPUs (AMD EPYC, Intel Xeon).", "a search for a fragment's poses with the learned potential PET-MAD (141 atoms): 1,424 s on 16 vCPUs (AMD EPYC).", "a search for a fragment's poses among spectators with the learned potential PET-MAD (189 atoms): 2,647 s on 16 vCPUs (AMD EPYC).", "r²SCAN+rVV10 single point on a slab in our DFT code, with a search for lower electronic states, 4 runs (160 to 189 atoms): 453 to 1,754 s each on 16 vCPUs (AMD EPYC, Intel Xeon).", "optB88-vdW single point on a slab in our DFT code, with a search for lower electronic states, 4 runs (160 to 189 atoms): 105 to 267 s each on 16 vCPUs (AMD EPYC, Intel Xeon).", "RPBE single point on a slab in our DFT code, with a search for lower electronic states, 4 runs (160 to 189 atoms): 80 to 391 s each on 16 vCPUs (AMD EPYC, Intel Xeon).", "rev-vdW-DF2 single point on a slab in our DFT code, with a search for lower electronic states, 2 runs (189 atoms): 205 to 1,196 s each on 32 vCPUs (AMD EPYC, Intel Xeon).", "rev-vdW-DF2 force constants of an adsorbate by finite differences in our DFT code, 5 runs (189 atoms): 1,227 to 3,890 s each on 16 vCPUs (AMD EPYC, Intel Xeon).", "rev-vdW-DF2 relaxation with a molecule's height held in our DFT code, with the learned potential PET-MAD choosing the steps, 2 runs (189 atoms): 956 to 1,656 s each on 16 vCPUs (Intel Xeon)."]}